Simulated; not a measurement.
{"formula": "TbDyCu2O2Se2", "space_group": "P4mm", "property": "band gap", "method": {"name": "HSE06, without phonons or spin–orbit coupling", "program": "our DFT code", "known_error": "In our tests on 80 compounds of Cu or Ag, HSE06 missed the measured gap by 0.35 eV on average, and was usually too narrow."}, "notes": ["Real 4f levels can lie within the gap, and absorb light below it.", "The remaining notes are on the crystal's structure and ground state.", "Tb and Dy are calculated as trivalent, with their 4f electrons held in the core, so those moments and levels are left out. Their PAW files are pslibrary's, regenerated with an added f projector that was set by agreement with VASP."], "structure": {"cell": {"a": 3.87, "c": 8.729}, "sites": [["Tb", "1a", 0, 0, 0], ["Dy", "1b", 0.5, 0.5, 0.2581], ["Cu", "2c", 0.5, 0, 0.6292], ["O", "2c", 0.5, 0, 0.1307], ["Se", "1a", 0, 0, 0.4479], ["Se", "1b", 0.5, 0.5, 0.8112]], "relaxed_in": "r²SCAN", "starting_structure": "a calculated one from the Open Quantum Materials Database"}, "values": {"band_gap_eV": 2.41, "gap_type": "direct", "valence_top_at": "Γ", "conduction_bottom_at": "Γ", "least_direct_gap_eV": 2.41}, "ground_state": {"method": "r²SCAN", "program": "our DFT code", "energy_above_hull_meV_per_atom": 8, "band_gap_eV": 1.74, "magnetic_order_without_4f_moments": "none"}, "notes_on_the_results": {"notes": ["The remaining notes are on the crystal's structure and ground state.", "Tb's filled 4f level can really lie above the anions' bands, and narrow the gap greatly. Tb₂O₃'s measured optical gap is 3.8 eV (quoted by Gillen et al., arXiv:1208.0503), while in our test HSE06 gave 5.1 with Tb's 4f shell frozen."]}, "run_times": {"this_property": ["Our DFT code, HSE06 single point with band energies (8 atoms, 72 k-points, bands at 2 k-points): 37 s on 16 vCPUs (Intel Xeon)."]}}